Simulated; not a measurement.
{"formula": "ZnBr2", "space_group": "I4_1/acd", "property": "point defect", "of": {"defect": "Cu on Zn's site"}, "method": {"name": "r²SCAN+rVV10 supercell at one k-point, searched from several starting structures in PBEsol, corrected for its size, and set against HSE06's band edges", "program": "VASP 6.6.1, with our DFT code for the band edges and the permittivity, and pydefect 0.10.1 for the correction", "known_error": "Twenty-nine levels of Ti to Cu, nearly all in tetrahedral semiconductors, were 0.2 eV from measured ones on average, but both in gaps of over 3.5 eV were 0.8 too high; formation energies were 0.5 eV off for Schottky and Frenkel pairs, nearly all in halides, and a like calculation of neutral oxygen vacancies was 0.8 eV off."}, "notes": ["Charges from +3 to −3 were calculated, in a supercell of 48 atoms whose images lie 11.2 Å apart. There, at one mean-value k-point, away from Γ, VASP relaxed 22 defect structures with PBEsol, and then, with r²SCAN+rVV10, the best at each charge that the defect held. A relaxation stops, often at its first step in the second functional, once it is predicted to gain under 4 meV more in the first or 8 meV in the second, and that gain is counted. One that runs out of steps may have up to 50 meV left. The size correction (after Kumagai and Oba) uses a static permittivity of 4.9 to 5.4 by axis.", "Where Cu has a partly filled d or f shell, its levels are less sure, since r²SCAN misplaces such a shell.", "The remaining notes are on the crystal's structure and ground state.", "The gap of a halide in r²SCAN+rVV10 is typically 25 to 35% too narrow, by our tests."], "caution": "Some of these results are doubtful; see the notes after them.", "structure": {"origin_choice": 2, "cell": {"a": 11.204, "c": 21.837}, "sites": [["Zn", "32g", 0.1159, 0.1244, 0.3128], ["Br", "16d", 0, 0.25, 0.0042], ["Br", "16e", 0.2429, 0, 0.25], ["Br", "32g", 0.0082, -0.0015, 0.8755]], "relaxed_in": "r²SCAN+rVV10", "starting_structure": "a measured one from the Crystallography Open Database"}, "values": {"host_band_gap_eV": 4.51, "stable_charges": [1, 0, -1], "transition_levels": [{"charges": "+1/0", "above_valence_band_eV": 0.36, "below_conduction_band_eV": 4.16}, {"charges": "0/-1", "above_valence_band_eV": 2.06, "below_conduction_band_eV": 2.45}], "formation_energy_with_fermi_level_at_valence_band_top_eV": {"+1": 1.01, "0": 1.36, "-1": 3.43}, "formation_energy_with_fermi_level_in_mid_gap_eV": 1.17, "growth_for_these_energies": {"favours_the_defect": "most", "chemical_potentials_from_elements_at_0_K_eV": {"Cu": 0.0, "Zn": -0.87}, "in_equilibrium_with": ["Br₂ gas at 1000 K and 1 bar", "elemental Cu"]}, "unpaired_electrons": {"+1": 2, "0": 1, "-1": 0}, "capture_of_a_carrier": {"charge_before": 0, "captures": "electron", "zero_phonon_line_eV": 2.45, "relaxation_energy_eV": 0.34, "mean_phonon_energy_meV": 22, "huang_rhys_factor": 15.5, "classical_barrier_to_nonradiative_capture_eV": 3.29, "emission_peak_if_radiative_eV": 2.11, "emission_width_at_300_K_eV": 0.32}}, "ground_state": {"method": "r²SCAN+rVV10", "program": "our DFT code", "energy_above_hull_meV_per_atom": 0, "magnetic_order": "none"}, "notes_on_the_results": {"notes": ["Aligned by the mean electrostatic potential, HSE06's valence-band top lies 0.48 eV below r²SCAN+rVV10's, and its conduction-band bottom 0.30 eV above r²SCAN+rVV10's, whose gap is 3.73 eV with the supercell's settings. Unless it is said below, a deep level stays put while those edges move, so its depth changes by that edge's shift.", "At a charge of −1, it has 4 Br at 2.42 Å, where Zn had 4 Br at 2.41 Å. At a charge of 0, with one unpaired electron and 56% of the atoms' spin on one Cu, it has 4 Br at 2.36 to 2.42 Å, where Zn had 4 Br at 2.41 Å. At a charge of +1, with two unpaired electrons and 33% of the atoms' spin on one Cu, it has 4 Br at 2.35 to 2.39 Å, where Zn had 4 Br at 2.41 Å.", "At a charge of 0 the defect can capture an electron from the conduction-band bottom, which frees 2.45 eV. The atoms then move, by 3.6 amu^½ Å in mass-weighted distance, and give 0.34 eV to phonons, so the emission peaks at 2.11 eV. Of that relaxation, 0.15 eV is the correction for the cell's size, mostly for the ions' polarisation beyond it. The motion and its forces are only those within the cell. By the forces that set off that motion, the phonons' mean energy is 22 meV, and so the Huang–Rhys factor is 16. That makes the band 0.20 eV wide at half its height in the cold, and 0.32 eV at 300 K. The two states' parabolas cross 3.3 eV up, which is the classical barrier to capture without light. Any error in HSE06's gap passes into these energies. Stiff modes rule the phonons' mean energy, so the Huang–Rhys factor is a lower bound. This isn't the light of a transition within Cu's own d or f shells, which wasn't calculated. In our tests in GaN, this method's emission peaks were 0.15 to 0.9 eV too low.", "These numbers aren't settled, and are only for information. With the Fermi level at the valence-band top, the formation energy came out at 3.94 eV at a charge of +3.", "Br₂ is taken as no richer than at 1000 K and 1 bar, and all else is at 0 K. With the Fermi level less than 1.09 eV below the conduction-band bottom its energy is below zero, so it would form until it had pushed the Fermi level back.", "The level (+1/0) lies inside r²SCAN's own valence band, and would leave the gap if it moved with that edge to HSE06's. By this method, the last hole at a charge of +1 is bound hardly more deeply, if at all, than one that traps itself in the perfect crystal, which gains 0.34 eV with its self-interaction avoided. So it may belong or pass to the host, and that charge may not be stable. Each charge's spin was chosen at a k-point that splits degenerate levels, and in PBEsol unless another came close there, so a higher one may be the true one. Only the nearest neighbours are listed, so longer bonds may be left out. HSE06 often makes so wide a gap too narrow, by a few tenths of an eV or, in the widest, by over 2 eV, so levels may lie further from one edge or both than is given, and one just inside the true gap may be missed. The edges' error also passes into the formation energies of charged states, and of those with a shallow or localised carrier.", "Another form of this crystal is 1 meV per atom lower, so this one may be unstable to a distortion that this supercell can't hold."]}, "run_times": {"this_property": ["Our DFT code, r²SCAN single point (48 atoms, 2×2×2 k-mesh): 24 s on 4 vCPUs (AMD EPYC).", "Our DFT code, r²SCAN single point (48 atoms, 32 k-points): 14 s on 16 vCPUs (AMD EPYC).", "Our DFT code, r²SCAN single point with band energies, 3 runs (48 atoms): from 7 s (2×2×2 k-mesh, bands at 3 k-points) to 24 s (2×2×2 k-mesh, bands at 20 k-points) on 16 vCPUs (AMD EPYC), summing to 40 s.", "Our DFT code, HSE06 single point (48 atoms, 9 k-points): 2.9 min on 32 vCPUs (Intel Xeon).", "Our DFT code, r²SCAN DFPT Γ-point phonons, permittivity and Born charges with their ground state (48 atoms, 2×2×2 k-mesh, further k-points of its own for the field's response): 82 s on 16 vCPUs (AMD EPYC).", "pydefect, finite-size charge corrections, 25 runs: 2 to 4 s each on 4 vCPUs, summing to 54 s.", "Its runs, timed or not, include those on the perfect crystal, and any on an element, but not those behind its hull of competing phases."]}}